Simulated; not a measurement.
{"formula": "Cd12Ge17B8O58", "space_group": "P-4", "property": "relaxed structure and ground state", "method": {"name": "PBEsol", "program": "dft", "in_general": "The crystal is relaxed with density functional theory in a plane-wave PAW code, using PBEsol, a GGA functional, with spin. DFT starts from a learned potential's guess (PET-MAD or PET-OMat) where that lies near the starting structure, and from the starting structure too where the guess goes far. A few collinear magnetic orders are tried wherever a moment survives, and the relaxation keeps the starting symmetry unless such an order lowers it. All this is at 0 K, for perfectly ordered crystals, without zero-point energy, spin–orbit coupling, a Hubbard U or long-range dispersion forces."}, "structure": {"cell": {"a": 14.949, "c": 4.719}, "sites": [["Cd", "4h", 0.0109, 0.323, 0.4867], ["Cd", "4h", 0.1067, 0.8534, 0.4892], ["Cd", "4h", 0.245, 0.6396, 0.4988], ["Ge", "1a", 0, 0, 0], ["Ge", "4h", 0.1042, 0.5141, 1.0007], ["Ge", "4h", 0.1919, 0.2848, 0.0001], ["Ge", "4h", 0.2167, 0.4236, 0.4977], ["Ge", "4h", 0.3552, 0.463, 0.991], ["B", "4h", 0.0279, 0.1846, 0.9605], ["B", "4h", 0.1184, 0.7084, 0.9743], ["O", "2g", 0, 0.5, 0.182], ["O", "4h", 0.0236, 0.0953, 0.7974], ["O", "4h", 0.0351, 0.1782, 0.257], ["O", "4h", 0.0511, 0.7681, 0.8489], ["O", "4h", 0.1007, 0.6191, 0.8303], ["O", "4h", 0.1065, 0.2287, 0.8129], ["O", "4h", 0.1125, 0.4323, 0.7317], ["O", "4h", 0.1211, 0.7074, 0.2749], ["O", "4h", 0.1413, 0.3507, 0.2667], ["O", "4h", 0.187, 0.5216, 0.2676], ["O", "4h", 0.2055, 0.7376, 0.8364], ["O", "4h", 0.2585, 0.3297, 0.7259], ["O", "4h", 0.2811, 0.505, 0.7261], ["O", "4h", 0.312, 0.3928, 0.2587], ["O", "4h", 0.3995, 0.558, 0.1687]], "relaxed_in": "PBEsol", "starting_structure": "a measured one from the Crystallography Open Database", "before_relaxation": {"space_group": "P-4", "cell": {"a": 14.928, "c": 4.697}, "sites": [["Cd", "4h", 0.0108, 0.3253, 0.4838], ["Cd", "4h", 0.1064, 0.8537, 0.4898], ["Cd", "4h", 0.2461, 0.6383, 0.4972], ["Ge", "1a", 0, 0, 0], ["Ge", "4h", 0.1045, 0.5136, 0.9999], ["Ge", "4h", 0.192, 0.2827, 0.0009], ["Ge", "4h", 0.2168, 0.4223, 0.4981], ["Ge", "4h", 0.3553, 0.4624, 0.9927], ["B", "4h", 0.0276, 0.1849, 0.9626], ["B", "4h", 0.118, 0.7074, 0.9736], ["O", "2g", 0, 0.5, 0.1767], ["O", "4h", 0.0213, 0.0948, 0.7983], ["O", "4h", 0.0342, 0.1784, 0.2575], ["O", "4h", 0.0495, 0.7655, 0.8474], ["O", "4h", 0.1024, 0.6172, 0.8295], ["O", "4h", 0.1074, 0.2267, 0.8151], ["O", "4h", 0.1132, 0.4326, 0.7297], ["O", "4h", 0.1213, 0.706, 0.2741], ["O", "4h", 0.1432, 0.3491, 0.2665], ["O", "4h", 0.1862, 0.5193, 0.2697], ["O", "4h", 0.2052, 0.7373, 0.8346], ["O", "4h", 0.257, 0.3288, 0.7271], ["O", "4h", 0.2814, 0.5031, 0.7265], ["O", "4h", 0.3128, 0.394, 0.2634], ["O", "4h", 0.3988, 0.5584, 0.1622]]}}, "values": {"volume_Å3_per_atom": 11.1, "density_g_per_cm3": 5.67, "formation_energy_eV_per_atom": -1.762, "band_gap_eV": 2.01, "least_direct_gap_eV": 2.2, "magnetic_order": "none"}, "measured": ["The calculation began from the structure of COD 4326212 (Xu et al., Inorganic Chemistry, 2011, doi:10.1021/ic2008254)."], "notes_on_the_results": {"notes": ["Relaxed Cd₁₂Ge₁₇B₈O₅₈: space group P-4, 95 atoms in the primitive cell, 11.10 Å³ per atom, 5.67 g/cm³", "Neighbours: Cd1 and Cd3 have 7 O at 2.24 to 2.68 Å [1 more O at 3.02 to 3.04 Å]. Cd2 has 8 O at 2.28 to 2.80 Å. Ge1, Ge2, Ge3 and Ge5 have 4 O at 1.75 to 1.79 Å [GeO₄ tetrahedron, angles 103 to 123°]. Ge4 has 6 O at 1.87 to 1.91 Å [GeO₆ octahedron, angles 84 to 97°]. B1 and B2 have 4 O at 1.41 to 1.54 Å. O1 and O15 have 2 Ge at 1.77 to 1.79 Å (123 to 126° apart). O2, O5 and O6 have 1 B at 1.52 to 1.54 Å, 1 Ge at 1.75 to 1.76 Å (B–O–Ge 116 to 125°) and 2 Cd at 2.29 to 2.68 Å. O3 and O8 have 1 B at 1.41 to 1.42 Å and 3 Cd at 2.26 to 2.45 Å. O4 has 2 B at 1.47 Å (134° apart) and 2 Cd at 2.28 and 2.37 Å. O7, O9, O10, O12 and O13 have 2 Ge at 1.76 to 1.91 Å (118 to 122° apart) and 1 Cd at 2.25 to 2.51 Å. O11 has 1 B at 1.52 Å, 1 Ge at 1.76 Å (B–O–Ge 124°) and 2 Cd at 2.24 and 2.80 Å. O14 has 2 Ge at 1.76 and 1.87 Å (124° apart) and 1 Cd at 2.59 Å. The shortest Cd–B distance is 3.00 Å, Ge–Ge 3.14 Å, Cd–Cd 3.17 Å and Cd–Ge 3.26 Å.", "Formation energy: −1.762 eV per atom, from hcp Cd (space group P6_3/mmc), Ge (space group Fd-3m), α-rhombohedral B (space group R-3m) and O₂ molecules.", "Magnetism: no moments survive from a start with parallel spins.", "Band gap (PBEsol): 2.01 eV, indirect, from R to Γ. The least direct gap is 2.20 eV, at Γ."]}, "run_times": {"this_calculation": ["The learned potential PET-MAD, first guess at the structure, which DFT may not use (95 atoms): 30 s on 4 vCPUs (Intel Xeon).", "PBEsol single point, 2 runs (95 atoms): 62 s (40 k-points) and 3.0 min (12 k-points, spin-polarised) on 16 vCPUs (Intel Xeon).", "PBEsol relaxation (95 atoms, 12 k-points, 7 steps): 56 s on 16 vCPUs (AMD EPYC).", "PBEsol single point with band energies, 3 runs (95 atoms, 12 k-points): from 45 s (bands at 9 k-points) to 2.7 min (bands at 54 k-points) on 16 vCPUs, summing to 4.8 min.", "Together these used 2.6 vCPU-hours."]}}